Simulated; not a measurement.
{"formula": "BaCuSb", "space_group": "P6_3/mmc", "property": "surface energy and work function", "of": {"face": "(1 0 -1 0)", "termination": "Cu (out of CuSb), with Sb (out of CuSb) at 1.32 Å and 2 Ba at 2.64 Å beneath it as cut"}, "method": {"name": "r²SCAN+rVV10 on a slab", "program": "dft", "known_error": "In our r²SCAN tests, work functions were 0.2 eV too low on average and up to 0.7 (37 faces of 16 crystals), and five elements' mean surface energies within 21% of measurement; compounds' are untested."}, "notes": ["Those differ slightly, which adds to the error of any difference between the runs, and can by itself fail a check.", "The surface stress is rough: in our test on one face of a metal, it went from 0.8 to 1.9 N/m with the mesh and the thickness.", "The cut isn't flat, but goes round some atoms.", "The cut breaks 18.4 Ba–Cu (3.55 Å), 9.2 Ba–Sb (3.55 Å) and 4.6 Cu–Sb (2.64 Å) bonds per nm², for the two new faces together.", "The slab is bare and stoichiometric. A learned potential (PET-OMat) chose its cut and starting positions, from which r²SCAN+rVV10 relaxed it. A reconstruction may have been missed, and no other thickness was tried.", "The values leave out spin–orbit coupling."], "caution": "Some of these results are doubtful; see the notes after them.", "values": {"surface_energy_J_per_m2": 0.77, "work_function_eV": null, "tensile_surface_stress_averaged_over_directions_N_per_m": -0.1, "outer_atoms_move_out_from_slab_middle_A": {"Cu": -0.46}}, "structure": {"cell": {"a": 4.572, "c": 9.517}, "sites": [["Ba", "2a", 0, 0, 0], ["Cu", "2c", "1/3", "2/3", 0.25], ["Sb", "2d", "1/3", "2/3", 0.75]], "relaxed_in": "r²SCAN+rVV10", "starting_structure": "a calculated one from the Materials Project", "slab": {"atoms": 24, "thickness_A": 15.8, "surface_cell": {"a": 4.57, "b": 9.52, "gamma": 90.0}}}, "ground_state": {"method": "r²SCAN+rVV10", "program": "dft", "energy_above_hull_meV_per_atom": 0, "magnetic_order": "none"}, "notes_on_the_results": {"notes": ["The crystal has next to no gap, but the slab has one of 0.31 eV, and its Fermi level is taken at the middle of that. So its levels are unreliable, and aren't given as values.", "The remaining notes are on the crystal's structure and ground state.", "The ground state's bands, in r²SCAN+rVV10, touch or overlap only slightly, and that functional can close a real gap."]}, "run_times": {"this_property": ["The learned potential PET-OMat, first guess at the structure, which DFT may not use (6 atoms): 7 s on 4 vCPUs (Intel Xeon).", "The learned potential PET-OMat, screening and relaxations of candidate slabs, 4 runs (at most 112 atoms): from 24 s (1 face) to 2.7 min (13 faces) on 16 vCPUs (AMD EPYC), summing to 4.3 min.", "r²SCAN+rVV10 relaxation in a fixed cell, 3 runs (cell with vacuum, 5 steps): from 48 s (24 atoms, 32 k-points) to 54 s (24 atoms, 40 k-points) on 16 vCPUs (AMD EPYC), summing to 2.5 min.", "r²SCAN+rVV10 single point, 3 runs: from 27 s (12 atoms, 588 k-points) to 63 s (30 atoms, 60 k-points, cell with vacuum) on 16 vCPUs (AMD EPYC), summing to 2.4 min.", "r²SCAN+rVV10 single point, 2 runs (6 atoms): 78 s (1,224 k-points) and 2.0 min (1,320 k-points) on 4 vCPUs (AMD EPYC).", "r²SCAN+rVV10 single point with band energies (24 atoms, 72 k-points, bands at 18 k-points, cell with vacuum): 84 s on 16 vCPUs (AMD EPYC).", "r²SCAN+rVV10 single point (24 atoms, 84 k-points, cell with vacuum): 2.3 min on 16 vCPUs (AMD EPYC).", "Together these used 3.7 vCPU-hours.", "These runs were for 3 cuts of its faces together."]}}